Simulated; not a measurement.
{"formula": "LaMgB", "space_group": "Cmcm", "property": "orbital make-up of the electronic states", "method": {"name": "r²SCAN, with Löwdin's projections of the states", "program": "our DFT code", "known_error": "In our tests on 61 crystals, our DFT code and VASP agreed within 0.05 eV on a centre and 1 point on a share nine times in ten, but another choice of orbitals often changes a share by 10 to 60% of itself, and typically moves a centre by 0.1 eV, or by 0.3 for an early metal's d and 0.7 for a metal's p."}, "notes": ["Our DFT code projects the states on free atoms' orbitals, made orthogonal by Löwdin's method, and our own script averages over energy, so counts and shares are approximate.", "A shell's centre is the mean energy of the middle 80% of its filled states, over all its element's atoms, and its marks are the means around their 10% and 90% points. Its count includes its share of the bonds, so a formally empty shell has one too.", "Energies are from the Fermi level, and states are counted down to −12 eV, or −17 for La 5d and B 2p. A shell may have gaps between its marks, so its centre is a mean and needn't be a level. Weight in a distant band can pull a mark far out, and the centre too.", "Densities of states are of both spins, and are converged to about 5%, except beside narrow peaks and in dips. Those at the Fermi level are averaged over about 0.1 eV, so beside a steep edge they take in its tail.", "The rest of the states lies in shells that aren't named, such as most elements' outer s, or in no orbital, as between the atoms. Most metals' empty p shells aren't projected on, so their neighbours' counts and shares take in part of that weight.", "The d shell of La is wide enough to take in part of the neighbours' states, so its weight in the filled states and at the Fermi level can be too high.", "The f shell of La is empty in the free atom, so its count is mixed in from other states, and its weight in the filled states and at the Fermi level depends much on the projection."], "values": {"filled_shells": {"La 5d": {"electrons_per_atom": 2.4, "centre_eV": -1.67, "lower_mark_eV": -5.9, "upper_mark_eV": -0.2}, "La 4f": {"electrons_per_atom": 0.1, "centre_eV": -1.42, "lower_mark_eV": -5.0, "upper_mark_eV": -0.1}, "B 2p": {"electrons_per_atom": 2.4, "centre_eV": -3.38, "lower_mark_eV": -7.8, "upper_mark_eV": -1.2}}, "states_at_the_fermi_level_per_eV_per_atom": 0.55, "mean_states_per_eV_per_atom_in_ranges_from_the_fermi_level": {"−1.5 to 0 eV": 0.49, "−0.3 to 0 eV": 0.65, "0 to 0.3 eV": 0.51, "0 to 1.5 eV": 0.55}, "shares_at_the_fermi_level_percent": {"La 5d": 59, "B 2p": 11, "La 4f": 7, "the rest": 24}, "states_at_the_fermi_level_per_eV_per_atom_of_its_element": {"La 5d": 0.98, "La 4f": 0.11, "B 2p": 0.18}}, "structure": {"cell": {"a": 3.883, "b": 21.083, "c": 3.203}, "sites": [["La", "4c", 0, 0.0849, 0.25], ["Mg", "4c", 0, 0.2911, 0.25], ["B", "4c", 0, 0.4887, 0.25]], "relaxed_in": "r²SCAN", "starting_structure": "a calculated one from the Alexandria database"}, "ground_state": {"method": "r²SCAN", "program": "our DFT code", "energy_above_hull_meV_per_atom": 51, "magnetic_order": "none"}, "notes_on_the_results": {"notes": ["Within 1.5 eV of the Fermi level the density of states, per eV and atom and averaged over about 0.1 eV, is highest (0.84) at the upper end of that range. Within 1.5 eV of the Fermi level it is lowest (0.27) at −1.25 eV."]}, "run_times": {"this_property": ["Our DFT code, r²SCAN single point with density of states (6 atoms, 891 k-points, 5,780-point k-mesh for the density of states): 22 s on 16 vCPUs (AMD EPYC)."]}}